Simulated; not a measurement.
{"formula": "K3Cr(AsO4)2", "space_group": "P-3m1", "property": "relaxed structure and formation energy", "method": {"name": "r²SCAN+U (U = 1 eV on Cr)", "program": "dft", "known_error": "On oxides and halides with a U in our tests, it missed measured formation enthalpies by 0.03 eV per atom and volumes by 1% on average. Its competing phases and elements may have used any of our builds. Put on one zero, their energies agreed within 0.13 meV per atom in nine of ten, but about one magnetic run in fifty ended in another state."}, "notes": ["A learned potential took the relaxation's first steps, and DFT finished it. No distortion of lower symmetry was looked for, except any that an order of spins or orbitals brings, so the crystal may be unstable against one.", "The hull is built from a list of measured and predicted phases of these elements, in the same method. Most of those were relaxed by a learned potential and then loosely by DFT, which in a few left the potential's cell as it was.", "The energies of the metals with a U, and of O₂, F₂ and Cl₂, each have a shift that is fitted to measured formation enthalpies.", "A label such as K1 counts that element's sites, in the structure's order.", "The formation energy is relative to bcc K, Cr's fitted energy, black As (not its usual form) and O₂'s fitted energy.", "Our list of phases has no other structure of this formula, so none was compared.", "Its gap is called direct or indirect in the zone of the magnetic cell, which is twice as large as the crystal's primitive cell and folds its bands.", "In our tests on oxides, the gap in r²SCAN with a U missed measured ones by 0.5 eV on average, and was about as often too wide as too narrow.", "r²SCAN+U can choose the wrong magnetic order, or give one to a crystal that really has none."], "values": {"formation_energy_eV_per_atom": -1.915, "energy_above_hull_meV_per_atom": 41, "band_gap_eV": 2.77, "gap_is_direct": true, "least_direct_gap_eV": 2.77, "density_g_per_cm3": 3.72, "volume_Å3_per_atom": 14.25, "magnetic_order": "antiferromagnetic", "kind_of_order_is_decided_in_this_method": true, "net_moment_μB_per_formula_unit": 0.0, "dimensions_of_bonding": 3, "is_polar": false, "nearest_neighbours_Å": {"As–O": 1.64, "Cr–O": 2.0, "K–O": 2.53}, "neighbours": {"K1": "12 O (6 at 3.00 and 6 at 3.22 Å)", "K2": "7 O (1 at 2.53 and 6 at 2.80 Å) [3 more O at 3.15 Å]", "Cr": "6 O at 2.00 Å [CrO₆ octahedron]", "As": "4 O (1 at 1.64 and 3 at 1.70 Å) [AsO₄ tetrahedron]", "O1": "1 As at 1.64 Å and 4 K (1 at 2.53 and 3 at 3.22 Å)", "O2": "1 As at 1.70 Å, 1 Cr at 2.00 Å (As–O–Cr 163°) and 3 K (2 at 2.80 and 1 at 3.00 Å)"}, "shortest_distances_of_other_pairs_Å": {"K–Cr": 3.55, "K–K": 3.89}, "lowest_mixture_of_other_formulas": [{"formula": "K2Cr2O(AsO4)2", "space_group": "Pnma", "share_of_atoms": 0.536, "formation_energy_eV_per_atom": -1.997, "structure_is_by_analogy": true}, {"formula": "K4As2O7", "space_group": "C2/c", "share_of_atoms": 0.464, "formation_energy_eV_per_atom": -1.909, "structure_is_by_analogy": true}], "energy_above_that_mixture_meV_per_atom": 41}, "structure": {"cell": {"a": 5.555, "c": 7.465}, "sites": [["K", "1a", 0, 0, 0], ["K", "2d", "1/3", "2/3", 0.2958], ["Cr", "1b", 0, 0, 0.5], ["As", "2d", "1/3", "2/3", 0.7367], ["O", "2d", "1/3", "2/3", 0.9568], ["O", "6i", 0.1669, 0.8331, 0.6599]], "relaxed_in": "r²SCAN+U (U = 1 eV on Cr)", "before_relaxation": {"source": "a calculated one from the Alexandria database", "space_group": "P-3m1", "cell": {"a": 5.658, "c": 7.712}, "sites": [["K", "1a", 0, 0, 0], ["K", "2d", "1/3", "2/3", 0.2815], ["Cr", "1b", 0, 0, 0.5], ["As", "2d", "1/3", "2/3", 0.7306], ["O", "2d", "1/3", "2/3", 0.9483], ["O", "6i", 0.1655, 0.8345, 0.6599]]}}, "notes_on_the_results": {"notes": ["Through its 6 O, Cr shares corners with 6 As. Through its 4 O, As shares corners with 3 Cr. That count leaves out K.", "Occupations of the d shells' natural orbitals, out of 1 for each spin, with U = 1 eV on Cr: Cr, majority 0.98 × 3, 0.27 × 2 and minority 0.21 × 2, 0.10 × 3."]}, "run_times": {"relaxation_and_ground_state": ["The learned potential PET-OMat, first guess at the structure, which DFT may not use (14 atoms): 10 s on 4 vCPUs (AMD EPYC).", "r²SCAN+U single point, 7 runs: from 6 s (14 atoms, 36 k-points, light settings) to 27 s (28 atoms, 24 k-points, spin-polarised, light settings) on 4 vCPUs (Intel Xeon), summing to 1.8 min.", "r²SCAN+U single point, 3 runs (spin-polarised): from 9 s (28 atoms, 24 k-points, light settings) to 51 s (28 atoms, 144 k-points) on 16 vCPUs (Intel Xeon), summing to 69 s.", "r²SCAN+U relaxation (14 atoms, 48 k-points, spin-polarised, 8 steps): 14 s on 16 vCPUs (Intel Xeon).", "r²SCAN+U single point with band energies, 3 runs (28 atoms, 144 k-points, spin-polarised): from 51 s (bands at 42 k-points) to 64 s (bands at 30 k-points) on 16 vCPUs (Intel Xeon), summing to 2.9 min.", "Together these used 77 vCPU-minutes."]}}